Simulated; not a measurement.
{"formula": "HfCo", "space_group": "Pm-3m", "property": "relaxed structure and ground state", "method": {"name": "MS2", "program": "VASP 6.6.1", "in_general": "The crystal is relaxed with density functional theory in VASP, a plane-wave PAW code, using MS2, a meta-GGA functional, with spin. DFT starts from a learned potential's guess (PET-MAD or PET-OMat) where that lies near the starting structure, and from the starting structure too where the guess goes far. A few collinear magnetic orders are tried wherever a moment survives, and the relaxation keeps the starting symmetry unless such an order lowers it. All this is at 0 K, for perfectly ordered crystals, without zero-point energy, spin–orbit coupling, a Hubbard U or long-range dispersion forces. VASP gives the energies, forces and stresses, and our own optimiser moves the atoms and the cell, with the stress corrected for the finite cutoff. In our tests, runs on one structure settled in states up to 0.17 eV per atom apart, and volumes were up to 8% too small.", "caveats": ["In our tests on magnetic metals, MS2's runs in VASP on one structure settled in states up to 0.17 eV per atom apart."]}, "structure": {"cell": {"a": 3.144}, "sites": [["Hf", "1a", 0, 0, 0], ["Co", "1b", 0.5, 0.5, 0.5]], "relaxed_in": "MS2", "starting_structure": "a measured one from the Crystallography Open Database", "before_relaxation": {"space_group": "Pm-3m", "cell": {"a": 3.164}, "sites": [["Hf", "1a", 0, 0, 0], ["Co", "1b", 0.5, 0.5, 0.5]]}}, "values": {"volume_Å3_per_atom": 15.53, "density_g_per_cm3": 12.69, "formation_energy_eV_per_atom": -0.482, "band_gap_eV": 0.0, "magnetic_order": "ferromagnetic", "net_spin_moment_μB_per_formula_unit": 1.0, "largest_atomic_spin_moment_μB": 1.31}, "measured": ["Measured at an unlisted temperature: a = 3.164 Å (Journal of the Less-Common Metals 64, 277, 1979; COD 1525530). The relaxed volume is 1.9% smaller."], "notes_on_the_results": {"notes": ["Relaxed HfCo: space group Pm-3m, 2 atoms in the primitive cell, 15.53 Å³ per atom, 12.69 g/cm³", "Neighbours: Hf has 8 Co at 2.72 Å and 6 Hf at 3.14 Å. Co has 8 Hf at 2.72 Å and 6 Co at 3.14 Å.", "Formation energy: −0.482 eV per atom, from hcp Hf (space group P6_3/mmc) and ferromagnetic fcc Co (space group Fm-3m, not its usual form).", "Magnetism: ferromagnetic, with a net moment of 1.00 μB per formula unit (μ₀M = 0.376 T). The moments within atomic spheres, whose radii are about 0.4 of each atom's shortest bond and so grow with it, are Hf −0.12, Co 1.31 μB.", "This is the lowest state found from seven collinear starts. On the structure relaxed from parallel spins, rougher runs with fewer k-points give the states these energies in meV per Co, by the share of Co–Co pairs that are opposed: parallel, 0; 1/6 at 3.14 Å, +41; 1/3 at 3.14 Å, +75; 2/3 at 3.14 Å, +105. With each relaxed and with the full k-points, the best other state of short period lies 74 meV per Co higher. An order that turns over less often, as with two layers up and two down, or unevenly, as with one spin in four, lies closer to parallel spins, at +33 meV per Co with the full k-points, but isn't counted as the best other state. The list leaves out further states, from +129 up.", "Band gap (MS2): none, so it is a metal. The density of states at the Fermi level, averaged over about 0.1 eV, is 0.46 per eV per atom. Its spin polarisation is 58%, in favour of the majority spin."]}, "run_times": {"this_calculation": ["VASP, MS2 single point, 9 runs (light settings): from 37 s (2 atoms, 128 k-points, spin-polarised) to 36 min (8 atoms, 432 k-points, spin-polarised) on 4 vCPUs (AMD EPYC), summing to 71 min.", "VASP, MS2 single point, 2 runs (8 atoms, spin-polarised): 9.6 min (432 k-points, light settings) and 17 min (392 k-points) on 16 vCPUs (AMD EPYC).", "The learned potential PET-OMat, finite-difference Hessian to precondition DFT's relaxation, 5 runs: from 9 s (2 atoms) to 10 s (4 atoms) on 4 vCPUs (AMD EPYC), summing to 47 s.", "VASP, MS2 relaxation (2 atoms, 1,458 k-points, spin-polarised, 3 steps): 10 min on 4 vCPUs (AMD EPYC).", "VASP, MS2 relaxation, 4 runs (spin-polarised): from 6.5 min (4 atoms, 294 k-points, 3 steps) to 26 min (8 atoms, 196 k-points, 4 steps) on 16 vCPUs (AMD EPYC), summing to 65 min.", "VASP, MS2 single point with band energies (2 atoms, 3,456 k-points, bands at 140 k-points, spin-polarised): 12 min on 4 vCPUs (AMD EPYC).", "Together these used 31 vCPU-hours."]}}